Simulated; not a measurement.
{"formula": "LaPd2SnBi", "space_group": "P4/nmm", "property": "Bader charges", "method": {"name": "r²SCAN, with Bader's analysis of the density", "program": "our DFT code", "known_error": "In our tests on over 100 crystals, our DFT code's and VASP's mean charges of an element differed by 0.01 e in the median, and by about 0.3 e at most, in perchlorates, where our DFT code's match a calculation with all the electrons."}, "notes": ["Sites are numbered by element in the order of the structure's list, and are given only where an element's atoms differ by 0.05 e or more.", "A Bader charge is not an oxidation state: in a salt it's usually smaller, and in an alloy it also counts how the atoms share the space.", "Our own script averages the atoms' charges, and gives any maximum of the density on a bond between two like atoms of a non-metal or metalloid to those atoms.", "Electrons between the atoms, as in an electride, count as an atom's unless the density has a maximum there.", "The values leave out spin–orbit coupling."], "values": {"mean_charges_e": {"La": 1.58, "Pd": -0.79, "Sn": 0.17, "Bi": -0.17}, "charges_of_unlike_sites_e": {"Pd1": -0.6, "Pd2": -0.99}, "mean_basin_volumes_Å3": {"La": 24.2, "Pd": 22.2, "Sn": 22.8, "Bi": 26.6}}, "structure": {"origin_choice": 2, "cell": {"a": 4.659, "c": 10.877}, "sites": [["La", "2c", 0.25, 0.25, 0.2448], ["Pd", "2a", 0.75, 0.25, 0], ["Pd", "2c", 0.25, 0.25, 0.6195], ["Sn", "2b", 0.75, 0.25, 0.5], ["Bi", "2c", 0.25, 0.25, 0.8659]], "relaxed_in": "r²SCAN", "starting_structure": "a calculated one from the Open Quantum Materials Database"}, "ground_state": {"method": "r²SCAN", "program": "our DFT code", "energy_above_hull_meV_per_atom": 61, "magnetic_order": "none"}, "run_times": {"this_property": ["Our DFT code, r²SCAN single point with Bader charges (10 atoms, 384 k-points): 32 s on 4 vCPUs (Intel Xeon)."]}}